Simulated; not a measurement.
{"formula": "Ga2GeTe", "space_group": "I-42d", "property": "doping limits", "method": {"name": "r²SCAN+rVV10 supercells of the charged native defects, at one k-point, corrected for their size, and set against HSE06's band edges", "program": "VASP 6.6.1, with our DFT code for the band edges and the permittivity, and pydefect 0.10.1 for the correction", "known_error": "Where two crystals' limits differed by 0.75 eV or more, the one with the lower value had reached the higher measured carrier density in 26 of 26 p-type pairs, mostly against three oxides, and 36 of 47 n-type ones, and in wide gaps the limits can be too hopeful by 0.7 eV or more."}, "notes": ["The limits are from vacancies of Ga, Ge and Te; interstitial Ga, Ge and Te; the antisites Te on Ge, Te on Ga, Ge on Ga, Ga on Te, Ge on Te and Ga on Ge. Net charges are in brackets, with any spin. With its electrons paired, each is taken at its usual charges, or, if it has none, at growing charges of both signs, up to one that is too great for it, and beyond 4 only as far as its ions' full charges lead. Unpaired electrons are tried where one of those states has a level for them. A listed state needn't be the defect's stable one anywhere in the gap, and at a high charge may include carriers that the host traps beside it. The supercell has 48 atoms, and its images lie 11.1 Å apart. There, at one mean-value k-point, away from Γ, VASP relaxed 78 defect structures with PBEsol, and then, with r²SCAN+rVV10, each defect's best at each charge that it held. A relaxation stops, often at its first step in the second functional, once it is predicted to gain under 4 meV more in the first or 8 meV in the second, and that gain is counted. One that runs out of steps may have up to 50 meV left. The size correction (after Kumagai and Oba) uses a static permittivity of 15.7 to 16.3 by axis.", "A limit is the Fermi level at which the first of these native defects costs nothing, and says nothing of whether a dopant dissolves or is shallow.", "The remaining notes are on the crystal's structure and ground state.", "Without spin–orbit coupling, a narrow gap in r²SCAN+rVV10 of a compound of Sb, Te, Hg or Tl can be too wide as well as too narrow.", "With spin–orbit coupling a gap in r²SCAN+rVV10 is usually too narrow, so it needn't be nearer the real one than the gap without."], "structure": {"cell": {"a": 5.934, "c": 11.879}, "sites": [["Ga", "8d", 0.2056, 0.25, 0.125], ["Ge", "4a", 0, 0, 0], ["Te", "4b", 0, 0, 0.5]], "relaxed_in": "r²SCAN+rVV10", "starting_structure": "a calculated one from the Alexandria database"}, "values": {"host_band_gap_eV": 1.13, "p_type_limit_above_valence_band_eV": -0.16, "n_type_limit_below_conduction_band_eV": 0.4, "growth_for_these_limits": "the best for each doping"}, "ground_state": {"method": "r²SCAN+rVV10", "program": "our DFT code", "energy_above_hull_meV_per_atom": 0, "magnetic_order": "none"}, "notes_on_the_results": {"notes": ["Aligned by the mean electrostatic potential, HSE06's valence-band top lies 0.13 eV below r²SCAN+rVV10's, and its conduction-band bottom 0.23 eV above r²SCAN+rVV10's, whose gap is 0.77 eV with the supercell's settings. These values leave out spin–orbit coupling, which narrows the ground state's gap by 0.17 eV. The chemical potentials are bounded by the crystal's competing phases, calculated in our DFT code with r²SCAN+rVV10 at 0 K. Any lower form of its own formula is ignored.", "p-type limit: −0.16 eV, counted from the valence-band top into the gap, and so inside the band. Only with the Fermi level there would Te on Ge (2+) cost nothing. By HSE06's edges that is too near the edge to tell whether p-type doping is hindered. This is in the growth that favours p-type doping most, with chemical potentials, counted from the elements at 0 K, of 0.00 eV for Ga, 0.00 eV for Ge and −0.90 eV for Te, in equilibrium with elemental Ga and elemental Ge.", "In that growth, with the Fermi level at the valence-band top, the formation energies, in the order in which the donors would pin it, are 0.33 eV for Te on Ge (2+), 0.53 eV for Ge on Ga (+), 2.49 eV for interstitial Ga (3+), 1.92 eV for interstitial Ga (2+, spin 1/2), 1.95 eV for interstitial Ge (2+), 2.98 eV for Ga on Te (3+), 2.09 eV for the Te vacancy (2+), 3.64 eV for Te on Ga (3+), 2.47 eV for Ga on Te (2+, spin 1/2), 2.57 eV for the Ge vacancy (2+), 1.31 eV for interstitial Ga (+), 2.78 eV for Te on Ga (2+, spin 1/2), 2.13 eV for Ga on Te (+), 2.38 eV for the Te vacancy (+, spin 1/2), 2.47 eV for Te on Ga (+), 2.62 eV for the Ge vacancy (+, spin 1/2) and 2.79 eV for interstitial Ge (+, spin 1/2). Where a defect costs more at a greater charge, by these energies it never takes that charge with the Fermi level in the gap. Te on Ge (2+) has 4 Ga at 2.71 Å, where Ge had 4 Ga at 2.43 Å.", "n-type limit: 0.40 eV, counted from the conduction-band bottom into the gap. With the Fermi level there, Ge on Te (2−) costs nothing. This is in the growth that favours n-type doping most, with chemical potentials, counted from the elements at 0 K, of −0.06 eV for Ga, −0.01 eV for Ge and −0.77 eV for Te, in equilibrium with solid GaGeTe from the Materials Project and solid GaTe from the Materials Project.", "In that growth, with the Fermi level at the conduction-band bottom, the formation energies, in the order in which the acceptors would pin it, are −0.80 eV for Ge on Te (2−), −0.05 eV for Ga on Ge (−), −0.08 eV for Ga on Te (3−), 0.22 eV for Ga on Te (2−, spin 1/2), 0.50 eV for the Ga vacancy (3−), 0.20 eV for Ge on Te (−, spin 1/2), 1.07 eV for the Ge vacancy (4−), 1.08 eV for the Ge vacancy (3−, spin 1/2), 0.74 eV for the Ga vacancy (2−, spin 1/2), 0.96 eV for the Ge vacancy (2−), 2.01 eV for the Te vacancy (3−, spin 1/2), 0.79 eV for Ga on Te (−), 3.79 eV for interstitial Ge (4−), 1.94 eV for the Te vacancy (2−), 3.53 eV for interstitial Ge (3−, spin 1/2), 2.39 eV for interstitial Ge (2−), 2.96 eV for interstitial Te (2−), 1.51 eV for the Ge vacancy (−, spin 1/2), 2.33 eV for the Te vacancy (−, spin 1/2), 2.76 eV for interstitial Ge (−, spin 1/2) and 3.16 eV for interstitial Te (−, spin 1/2). Where a defect costs more at a greater charge, by these energies it never takes that charge with the Fermi level in the gap. Ge on Te (2−) has 4 Ga at 2.45 Å, where Te had 4 Ga at 2.73 Å.", "The Ge vacancy (4+), the Ge vacancy (3+), interstitial Ge (4+), interstitial Ge (3+), Ga on Te (5+) and Ga on Te (4+) are left out, since each doesn't hold that charge here, and takes electrons from the valence band or from distant atoms. Whether a defect holds a charge was tested only in PBEsol or r²SCAN, so a state that is left out might be held with the Fermi level between r²SCAN's band edge and HSE06's. The p-type limit lies beyond r²SCAN's own band edge, so such a state could pin the Fermi level sooner. A hole or an electron in a wide orbital that is made of a band's own states is taken to move with that band's edge from r²SCAN to HSE06. The formation energies above include that change, which is 0.13 eV for the Ge vacancy (+, spin 1/2), 0.23 eV for interstitial Ge (+, spin 1/2), 0.26 eV for interstitial Ga (3+), 0.13 eV for interstitial Ga (2+, spin 1/2), 0.26 eV for Te on Ga (3+), 0.52 eV for Ga on Te (+), 0.52 eV for Ga on Te (3+), 0.52 eV for Ga on Te (2+, spin 1/2), 0.13 eV for the Ge vacancy (−, spin 1/2), 0.23 eV for interstitial Ge (3−, spin 1/2) and 0.13 eV for Ge on Te (−, spin 1/2)."]}, "run_times": {"this_property": ["Our DFT code, r²SCAN single point, 2 runs (8 atoms): 12 s (75 k-points) and 16 s (200 k-points) on 4 vCPUs (Intel Xeon).", "Our DFT code, r²SCAN single point with band energies, 3 runs (8 atoms): from 6 s (5×5×5 k-mesh, bands at 4 k-points) to 23 s (147 k-points, bands at 3 k-points) on 4 vCPUs, summing to 51 s.", "Our DFT code, HSE06 single point with band energies (8 atoms, 75 k-points, bands at 3 k-points): 58 s on 16 vCPUs (AMD EPYC).", "Our DFT code, r²SCAN DFPT Γ-point phonons, permittivity and Born charges with their ground state (8 atoms, 200 k-points, further k-points of its own for the field's response): 3.3 min on 4 vCPUs (AMD EPYC 9R45).", "pydefect, finite-size charge corrections, 117 runs: 2 to 4 s each on 4 vCPUs, summing to 4.7 min.", "Its runs, timed or not, include those on the perfect crystal, and any on an element, but not those behind its hull of competing phases."]}}